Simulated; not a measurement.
{"formula": "PdAuBi4", "space_group": "I4/mcm", "property": "orbital make-up of the electronic states", "method": {"name": "r²SCAN+rVV10, with Löwdin's projections of the states", "program": "our DFT code", "known_error": "In our tests on 61 crystals, our DFT code and VASP agreed within 0.05 eV on a centre and 1 point on a share nine times in ten, but another choice of orbitals often changes a share by 10 to 60% of itself, and typically moves a centre by 0.1 eV, or by 0.3 for an early metal's d and 0.7 for a metal's p."}, "notes": ["Our DFT code projects the states on free atoms' orbitals, made orthogonal by Löwdin's method, and our own script averages over energy, so counts and shares are approximate.", "A shell's centre is the mean energy of the middle 80% of its filled states, over all its element's atoms, and its marks are the means around their 10% and 90% points. Its count includes its share of the bonds, so a formally empty shell has one too.", "Energies are from the Fermi level, and states are counted down to −12 eV, or −17 for Bi 6s and Bi 6p. A shell may have gaps between its marks, so its centre is a mean and needn't be a level. Weight in a distant band can pull a mark far out, and the centre too.", "Densities of states are of both spins, and are converged to about 5%, except beside narrow peaks and in dips. Those at the Fermi level are averaged over about 0.1 eV, so beside a steep edge they take in its tail.", "The rest of the states lies in shells that aren't named, such as most elements' outer s, or in no orbital, as between the atoms. Most metals' empty p shells aren't projected on, so their neighbours' counts and shares take in part of that weight.", "These states are calculated without spin–orbit coupling, which would split Au 5d and Bi 6p."], "values": {"filled_shells": {"Pd 4d": {"electrons_per_atom": 9.4, "centre_eV": -2.89, "lower_mark_eV": -4.4, "upper_mark_eV": -1.5}, "Au 5d": {"electrons_per_atom": 9.7, "centre_eV": -4.63, "lower_mark_eV": -5.4, "upper_mark_eV": -3.0}, "Bi 6s": {"electrons_per_atom": 1.9, "centre_eV": -10.82, "lower_mark_eV": -12.7, "upper_mark_eV": -4.6}, "Bi 6p": {"electrons_per_atom": 3.1, "centre_eV": -3.14, "lower_mark_eV": -7.0, "upper_mark_eV": -0.5}}, "states_at_the_fermi_level_per_eV_per_atom": 0.44, "mean_states_per_eV_per_atom_in_ranges_from_the_fermi_level": {"−1.5 to 0 eV": 0.54, "−0.3 to 0 eV": 0.49, "0 to 0.3 eV": 0.38, "0 to 1.5 eV": 0.35}, "shares_at_the_fermi_level_percent": {"Bi 6p": 71, "Pd 4d": 10, "Bi 6s": 7, "Au 5d": 4, "the rest": 8}, "states_at_the_fermi_level_per_eV_per_atom_of_its_element": {"Pd 4d": 0.26, "Au 5d": 0.1, "Bi 6s": 0.049, "Bi 6p": 0.47}}, "structure": {"cell": {"a": 6.95, "c": 12.638}, "sites": [["Pd", "4a", 0, 0, 0.25], ["Au", "4c", 0, 0, 0], ["Bi", "16l", 0.1633, 0.6633, 0.1304]], "relaxed_in": "r²SCAN+rVV10", "starting_structure": "a calculated one from the Alexandria database"}, "ground_state": {"method": "r²SCAN+rVV10", "program": "our DFT code", "energy_above_hull_meV_per_atom": 82, "magnetic_order": "none"}, "notes_on_the_results": {"notes": ["Within 1.5 eV of the Fermi level the density of states, per eV and atom and averaged over about 0.1 eV, is highest (0.70) at −0.40 eV. Within 1.5 eV of the Fermi level it is lowest (0.25) at +0.65 eV.", "The remaining notes are on the crystal's structure and ground state.", "Another structure of this formula, one from Alexandria in space group P2_1/c, lies 64 meV per atom below the crystal."]}, "run_times": {"this_property": ["Our DFT code, r²SCAN+rVV10 single point with density of states (12 atoms, 6×6×6 k-mesh, 11×11×11 k-mesh for the density of states): 31 s on 16 vCPUs (Intel Xeon)."]}}